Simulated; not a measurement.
{"formula": "ScZr3C2Te2", "space_group": "P3m1", "property": "optical response and colour of a metal", "method": {"name": "r²SCAN", "program": "dft", "known_error": "In our tests on 21 metals, its reflectance near 633 nm missed the measured one by 4 percentage points in the median, but by 19 to 28 in copper, TiN and AuAl₂, and in an earlier test by 38 in VN."}, "notes": ["The spectrum is that of independent particles, without local fields or spin–orbit coupling. The free electrons' damping isn't calculated, but taken as 0.1 eV. The transitions between bands are smeared by 0.1 eV, and their lifetimes, which would smooth peaks and dips, are left out.", "A reflectance is a flat surface's at normal incidence, and the colour is that of its mirror reflection in daylight. They and ε are means over polarisations. The film is free-standing and has that mean ε, and the sunlight is AM1.5G. The sphere is far smaller than the wavelength, and a value for a range is a mean over photon energy. The dip is the lowest clear local minimum from 390 to 750 nm, and its place is only rough.", "The lowest plasmon is taken as the first energy at which ε₁ rises through zero with an ε₂ under 2, or under 5 if that zero is sharp. The strongest peak of energy loss can lie far higher. Over 8 eV ε₁ often grazes zero, so the plasmon can be many eV wide, and another zero could have counted. Its energy hasn't been tested against measurement."], "structure": {"cell": {"a": 3.558, "c": 13.28}, "sites": [["Sc", "1a", 0, 0, 0], ["Zr", "1a", 0, 0, 0.3199], ["Zr", "1b", "1/3", "2/3", 0.4983], ["Zr", "1b", "1/3", "2/3", 0.8216], ["C", "1c", "2/3", "1/3", 0.4089], ["C", "1c", "2/3", "1/3", 0.9088], ["Te", "1a", 0, 0, 0.6597], ["Te", "1b", "1/3", "2/3", 0.1606]], "relaxed_in": "r²SCAN", "starting_structure": "a calculated one from the Open Quantum Materials Database"}, "values": {"unscreened_plasma_energy_of_free_electrons_eV": 2.95, "least_unscreened_plasma_energy_over_polarisations_eV": 1.87, "polarisation_of_plasmon_and_onset": "across c", "lowest_plasmon_eV": 18.36, "interband_onset_eV": null, "reflectance_percent": {"450 nm": 36, "550 nm": 37, "633 nm": 42, "650 nm": 43}, "permittivity_at_633_nm": {"ε1": 2.8, "ε2": 11}, "dip_in_reflectance": {"wavelength_nm": 420, "reflectance_percent": 34}, "interband_ε2": {"0.5 eV": 50, "0.75 eV": 33, "1 eV": 23, "1.25 eV": 21, "1.5 eV": 18, "2 eV": 10, "3 eV": 9.7, "5 eV": 10}, "colour_CIELAB": {"L*": 68, "a*": 3, "b*": 2, "C*": 3}, "sunlight_absorbed_by_an_opaque_piece_percent": 52, "daylight_through_a_10_nm_film_percent": 41, "width_of_hyperbolic_range_eV": 0.0, "absorption_of_a_small_sphere_in_water_um2_per_um3": {"400 to 700 nm": 16, "700 to 1350 nm": 6.9}, "mean_interband_ε2_from_800_to_2500_nm": 27}, "ground_state": {"method": "r²SCAN", "program": "dft", "energy_above_hull_meV_per_atom": 95, "magnetic_order": "none"}, "notes_on_the_results": {"notes": ["The free electrons' plasma energy is 2.95 eV (3.4 across c and 1.9 along c). The plasmon is given for light polarised across c, where the crystal conducts best. That polarisation's ε₁ first rises through zero at 1.19 eV, but with an ε₂ of 23 that is too damped to count as a plasmon. The lowest zero that is sharp, or has little loss, is the plasmon at 18.36 eV.", "Up to 8 eV, the mean ε₂ of the transitions between bands has local peaks of 51 at 0.5 eV and 13 at 4.4 eV. For light polarised across c, the ε₂ of the transitions between bands is already over 1 at 0.3 eV, the lowest energy that is looked at, so no onset is given. A clear window, in which it stays under 1 just above the plasmon, is looked for only where the plasmon lies under 5 eV.", "At 633 nm, by axis, ε is −0.29 + 9.9i across c and 8.9 + 12i along c. Depending on the polarisation, it reflects 43% across c and 40% along c, a contrast of 3 points.", "The absorption of a small sphere of it in water has no strong, clear peak between 0.5 and 5 eV, but rises to 45 μm² per μm³ by 5 eV. The sphere's plasmon needs ε₁ near −3.5 and a small ε₂.", "From 6.62 eV to 7.64 eV, ε₁ is negative for one polarisation and positive for another, and that is the widest of several such stretches. But to count as hyperbolic it has to be larger in size than ε₂ in both, and no such range is 0.05 eV wide. Within that stretch it comes nearest at 7.24 eV, where ε is 1.2 + 7.2i across c and −2.3 + 7.9i along c."]}, "run_times": {"this_property": ["r²SCAN single point with independent-particle optics (8 atoms, 576 k-points, 107 bands, k·p interpolation between the k-points): 78 s on 4 vCPUs (AMD EPYC)."]}}